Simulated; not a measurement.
{"formula": "InGa3O6", "space_group": "Cm", "property": "pair of antisites", "of": {"defect": "Ga and In on each other's sites", "charge": 0}, "method": {"name": "r²SCAN supercell, relaxed in a fixed cell", "program": "dft", "known_error": "It wasn't checked against measurement; in seven tests a larger cell changed it by up to 0.34 eV, and may change it by more where the two atoms aren't neighbours or leave their sites."}, "notes": ["Two nearby atoms of unlike elements, from among Ga and In, were exchanged in a supercell of 100 atoms that repeats every 10.8 Å, and all atoms were relaxed in the fixed cell.", "Only the neutral defect was calculated, though in a crystal with a gap a charged one may cost less.", "An element's sites are numbered in the order in which the structure lists them.", "The remaining notes are on the crystal's structure and ground state.", "The gap of an oxide of Zn, Cd, In or tetravalent Sn in r²SCAN is often half the real one."], "caution": "The crystal's structure or ground state is in some doubt; see the notes after the results.", "structure": {"cell": {"a": 11.506, "b": 3.174, "c": 6.763, "beta": 109.02}, "sites": [["In", "2a", 0, 0, 0], ["Ga", "2a", 0.2506, 0, 0.656], ["Ga", "2a", 0.4943, 0, 0.5226], ["Ga", "2a", 0.7876, 0, 0.2452], ["O", "2a", 0.3602, 0, 0.9164], ["O", "2a", 0.3065, 0, 0.4133], ["O", "2a", 0.6669, 0, 0.5822], ["O", "2a", 0.6329, 0, 0.074], ["O", "2a", 0.9572, 0, 0.291], ["O", "2a", 0.9924, 0, 0.6826]], "relaxed_in": "r²SCAN", "starting_structure": "a calculated one from the Alexandria database"}, "values": {"energy_to_exchange_two_nearby_atoms_eV": 0.17}, "ground_state": {"method": "r²SCAN", "program": "dft", "energy_above_hull_meV_per_atom": 96, "magnetic_order": "none"}, "notes_on_the_results": {"notes": ["The cheapest pair is Ga3–In (3.37 Å), whose exchange takes 0.17 eV.", "The mean distance to the atoms that were nearest to each site goes from 1.87 to 2.16 Å with In on Ga3's site (4 O, which end at 1.98 to 2.30 Å) and from 2.16 to 2.05 Å with Ga on In's site (6 O, which end at 1.94 to 2.22 Å). The distances that shorten by 0.4 Å or more, to under 3.6 Å, are 2 In–O from 3.06 to 2.35 Å, 2 Ga–In from 4.18 to 3.54 Å and 1 In–O from 4.24 to 3.57 Å. One In atom moves by 0.7 Å.", "The crystal's gap in r²SCAN is 2.34 eV, and the swap leaves no level deep in it, and no free electrons or holes.", "A learned potential (PET-OMat) gave DFT its first guesses, and found no other low minimum by pushing the atoms around this pair, leaving aside any in which it goes back. Also relaxed: Ga3–In (3.56 Å), 0.02 eV higher; Ga2–In (3.58 Å), 0.26 eV higher; Ga2–In (3.89 Å), 0.28 eV higher; Ga1–In (3.44 Å), 0.41 eV higher.", "The remaining notes are on the crystal's structure and ground state.", "The crystal's relaxation moved far from the starting structure."]}, "run_times": {"this_property": ["The learned potential PET-OMat, relaxations of a supercell with an antisite pair (100 atoms, 5 defect positions): 74 s on 16 vCPUs (Intel Xeon).", "r²SCAN relaxation in a fixed cell, 6 runs (100 atoms, 9 k-points): from 51 s (5 steps) to 77 s (6 steps) on 16 vCPUs (AMD EPYC), summing to 6.2 min.", "r²SCAN single point, 12 runs (100 atoms): from 49 s to 1.7 min (both of those: 18 k-points) on 16 vCPUs (AMD EPYC), summing to 15 min.", "r²SCAN single point, 2 runs (10 atoms): 10 s (90 k-points) and 11 s (180 k-points) on 4 vCPUs (AMD EPYC).", "Together these used 6.1 vCPU-hours.", "Its runs, timed or not, include those on the perfect crystal."]}}